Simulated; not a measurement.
{"formula": "C2H12GaN2O11P3", "space_group": "Cc", "property": "effective masses", "method": {"name": "r²SCAN+rVV10 without spin–orbit coupling or phonons, as the bare bands' conductivity masses, averaged over each edge's carriers at 300 K", "program": "The DFT code and BoltzTraP2 26.3.1", "known_error": "We have no test on bands as narrow as its holes', whose masses depend strongly on the functional, and whose real carriers often hop as small polarons, while in our tests the electrons' masses of 12 semiconductors were 8% off HSE06's."}, "notes": ["A carrier's mass is the harmonic mean over directions.", "The distance to the next band is the least at one k-point, among the states within 0.1 eV of the edge.", "Values are capped at 50 mₑ. A heavier mass is only rough, and the interpolation's noise can make it far too light.", "Coordinates of k are in the reciprocal axes of the conventional cell.", "The remaining notes are on the crystal's structure and ground state.", "The gap in r²SCAN+rVV10 is typically 20 to 30% too narrow, by our tests."], "values": {"electron_mass_mₑ": 0.83, "electron_masses_by_direction_mₑ": {"along b": 0.78, "at 10° from [101]": 0.8, "at 15° from [10−1]": 0.91}, "electron_density_of_states_mass_mₑ": 0.81, "effective_density_of_conduction_states_at_300_K_per_cm3": 1.8e+19, "conduction_bottom_at": "Γ", "distance_to_the_next_conduction_band_eV": 1.08, "hole_mass_mₑ": 13, "hole_masses_by_direction_mₑ": {"along c": 4.8, "normal to the bc plane": "over 50", "along b": "over 50"}, "hole_density_of_states_mass_mₑ": 13, "effective_density_of_valence_states_at_300_K_per_cm3": 1.2e+21, "valence_top_at": "zone-boundary point k = (0, 1, 0)", "distance_to_the_next_valence_band_eV": 0.0}, "structure": {"cell": {"a": 8.516, "b": 14.814, "c": 9.289, "beta": 107.51}, "sites": [["N", "4a", 0, 0.1635, 0], ["N", "4a", 0.1736, 0.253, 0.7047], ["H", "4a", 0.0263, 0.1991, 0.3648], ["H", "4a", 0.0233, 0.2114, 0.0857], ["H", "4a", 0.0855, 0.1125, 0.0364], ["H", "4a", 0.1208, 0.3154, 0.6739], ["H", "4a", 0.113, 0.2064, 0.6242], ["H", "4a", 0.1459, 0.0238, 0.3104], ["H", "4a", 0.2198, 0.284, 0.9341], ["H", "4a", 0.2553, 0.1692, 0.8942], ["H", "4a", 0.2933, 0.2563, 0.7011], ["H", "4a", 0.3853, 0.3631, 0.4906], ["H", "4a", 0.4193, 0.2383, 0.332], ["H", "4a", 0.4492, 0.348, 0.2668], ["Ga", "4a", 0.1699, 0.4907, 0.5605], ["C", "4a", 0.1732, 0.2271, 0.8589], ["C", "4a", 0.4997, 0.2976, 0.3538], ["P", "4a", 0.0737, 0.3663, 0.275], ["P", "4a", 0.4128, 0.0347, 0.2385], ["P", "4a", 0.436, 0.4389, 0.8865], ["O", "4a", 0.0175, 0.2696, 0.2386], ["O", "4a", 0.032, 0.4414, 0.8922], ["O", "4a", 0.0788, -0.002, 0.3767], ["O", "4a", 0.1605, 0.3768, 0.4442], ["O", "4a", 0.1805, 0.4017, 0.1828], ["O", "4a", 0.2395, 0.0659, 0.2155], ["O", "4a", 0.3161, 0.4221, 0.7312], ["O", "4a", 0.3691, 0.4759, 1.0071], ["O", "4a", 0.4067, 0.0757, 0.7333], ["O", "4a", 0.4809, 0.0643, 0.1114], ["O", "4a", 0.5145, 0.3436, 0.9457]], "relaxed_in": "r²SCAN+rVV10", "starting_structure": "a measured one from the Crystallography Open Database"}, "ground_state": {"method": "r²SCAN+rVV10", "program": "dft", "energy_above_hull_meV_per_atom": 28, "magnetic_order": "none"}, "notes_on_the_results": {"notes": ["Holes, whose edge lies at the zone-boundary point k = (0, 1, 0): 4.77 mₑ along c, 73 normal to the bc plane and 200 along b, with a harmonic mean of 13.1. Their density-of-states mass, with all bands and valleys, is 13.1 mₑ. At the edge's own wavevector, the next band lies 0.24 eV lower. Among the states within 0.1 eV of the edge, that vertical distance falls to zero."]}, "run_times": {"this_property": ["r²SCAN+rVV10 single point with band energies, 5 runs (62 atoms, 3×3×3 k-mesh): from 29 s (bands at 33 k-points) to 2.0 min (bands at 320 k-points) on 16 vCPUs (AMD EPYC), summing to 7.7 min.", "BoltzTraP2, band interpolation and Boltzmann transport (62 atoms, 5 bands, 477 irreducible k-points): 4 s on 4 vCPUs (AMD EPYC).", "Together these used 2.0 vCPU-hours."]}}